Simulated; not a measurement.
{"formula": "Pd2AuAl2", "space_group": "Cmc2_1", "property": "optical response and colour of a metal", "method": {"name": "r²SCAN", "program": "dft", "known_error": "In our tests on 21 metals, its reflectance near 633 nm missed the measured one by 4 percentage points in the median, but by 19 to 28 in copper, TiN and AuAl₂, and in an earlier test by 38 in VN."}, "notes": ["The spectrum is that of independent particles, without local fields or spin–orbit coupling. The free electrons' damping isn't calculated, but taken as 0.1 eV. The transitions between bands are smeared by 0.1 eV, and their lifetimes, which would smooth peaks and dips, are left out.", "A reflectance is a flat surface's at normal incidence, and the colour is that of its mirror reflection in daylight. They and ε are means over polarisations. The film is free-standing and has that mean ε, and the sunlight is AM1.5G. The sphere is far smaller than the wavelength, and a value for a range is a mean over photon energy.", "r²SCAN puts the filled d bands of Au too high, so any transitions from them begin too low, in a true metal by some tenths of an eV.", "The lowest plasmon is taken as the first energy at which ε₁ rises through zero with an ε₂ under 2, or under 5 if that zero is sharp. The strongest peak of energy loss can lie far higher. Over 8 eV ε₁ often grazes zero, so the plasmon can be many eV wide, and another zero could have counted. Its energy hasn't been tested against measurement."], "values": {"unscreened_plasma_energy_of_free_electrons_eV": 5.6, "least_unscreened_plasma_energy_over_polarisations_eV": 4.76, "polarisation_of_plasmon_and_onset": "along a", "lowest_plasmon_eV": 16.89, "interband_onset_eV": null, "reflectance_percent": {"450 nm": 46, "550 nm": 49, "633 nm": 58, "650 nm": 59}, "permittivity_at_633_nm": {"ε1": -5.2, "ε2": 11}, "interband_ε2": {"0.5 eV": 69, "0.75 eV": 53, "1 eV": 36, "1.25 eV": 18, "1.5 eV": 14, "2 eV": 10, "3 eV": 11, "5 eV": 6.0}, "plasmonic_quality_−ε1/ε2_at_633_nm": 0.48, "colour_CIELAB": {"L*": 76, "a*": 5, "b*": 5, "C*": 7}, "sunlight_absorbed_by_an_opaque_piece_percent": 34, "daylight_through_a_10_nm_film_percent": 37, "width_of_hyperbolic_range_eV": 0.0, "absorption_of_a_small_sphere_in_water_um2_per_um3": {"400 to 700 nm": 22, "700 to 1350 nm": 5.0}, "mean_interband_ε2_from_800_to_2500_nm": 35}, "structure": {"cell": {"a": 4.117, "b": 13.746, "c": 5.416}, "sites": [["Pd", "4a", 0, 0.026, 0], ["Pd", "4a", 0, 0.1741, 0.3923], ["Au", "4a", 0, 0.3746, 0.2332], ["Al", "4a", 0, 0.2113, 0.9342], ["Al", "4a", 0, 0.4298, 0.7516]], "relaxed_in": "r²SCAN", "starting_structure": "a calculated one from the Alexandria database"}, "ground_state": {"method": "r²SCAN", "program": "dft", "energy_above_hull_meV_per_atom": 81, "magnetic_order": "none"}, "notes_on_the_results": {"notes": ["The free electrons' plasma energy is 5.60 eV (6.3 along a, 4.8 along b and 5.6 along c). The plasmon is given for light polarised along a, where the crystal conducts best. That polarisation's ε₁ first rises through zero at 5.84 eV, but with an ε₂ of 5.2 that is too damped to count as a plasmon. The lowest zero that is sharp, or has little loss, is the plasmon at 16.89 eV.", "For light polarised along a, the ε₂ of the transitions between bands is already over 1 at 0.3 eV, the lowest energy that is looked at, so no onset is given. A clear window, in which it stays under 1 just above the plasmon, is looked for only where the plasmon lies under 5 eV.", "At 633 nm, by axis, ε is −9.2 + 10i along a, 0.03 + 13i along b and −6.5 + 9.0i along c. Depending on the polarisation, it reflects 66% along a, 47% along b and 60% along c, a contrast of 19 points.", "The absorption of a small sphere of it in water has no strong, clear peak between 0.5 and 5 eV, but rises to 72 μm² per μm³ by 5 eV. The sphere's plasmon needs ε₁ near −3.5 and a small ε₂.", "From 6.91 eV to 7.57 eV, ε₁ is negative for one polarisation and positive for another, and that is the widest of several such stretches. But to count as hyperbolic it has to be larger in size than ε₂ in both, and no such range is 0.05 eV wide. Within that stretch it comes nearest at 7.32 eV, where ε is 0.28 + 4.8i along a, −0.26 + 5.2i along b and −0.29 + 4.8i along c."]}, "run_times": {"this_property": ["r²SCAN single point with independent-particle optics (10 atoms, 384 k-points, 131 bands, k·p interpolation between the k-points): 3.2 min on 4 vCPUs (Intel Xeon)."]}}